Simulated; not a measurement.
{"formula": "Ba2SrNp3N8", "space_group": "R3m", "property": "electric field gradients and quadrupole couplings", "method": {"name": "r²SCAN", "program": "dft", "known_error": "In our tests on 74 crystals, none a known magnet or with a U, 83 quadrupole couplings lay typically 10% from the measured ones, but small ones can be far off, and in four salts with nearly degenerate d orbitals Fe's Mössbauer splittings were mostly 1.6 to 3 times too large."}, "notes": ["The gradients are for atoms at rest. Vzz is the tensor's principal value of largest size. A coupling is the size of eQVzz/h, for the isotope's tabulated quadrupole moment Q (Stone, IAEA, INDC(NDS)-0833, 2021). A site's number counts its element's sites in the structure's order.", "Spin–orbit coupling is left out, which can move the gradients at and beside Np. In our tests it moved some heavy elements' by next to nothing, and Bi's in Bi₂Se₃ by over half.", "The remaining notes are on the crystal's structure and ground state.", "A partly filled 5f shell has several states in r²SCAN, and a calculation can end in one that is up to 0.1 eV per atom above the lowest, with another gap and another ranking of the magnetic orders.", "The ground state's moments on neptunium are the spins alone, without the orbital moments that spin–orbit coupling brings. The real moments on neptunium, and their order, may be quite different, or they may vanish.", "r²SCAN puts the filled 5f levels of neptunium too high and the empty ones too low, so the real gap may be much wider than r²SCAN's.", "With spin–orbit coupling a gap in r²SCAN is usually too narrow, so it needn't be nearer the real one than the gap without.", "r²SCAN can choose the wrong magnetic order, or give one to a crystal that really has none."], "caution": "Some of these results are doubtful; see the notes after them.", "values": {"sites": {"Ba1": {"Vzz_1e21_V_per_m2": -33.7, "asymmetry": 0.0, "isotope": "137Ba", "quadrupole_coupling_size_MHz": 192, "highest_NQR_line_MHz": 96.2}, "Ba2": {"Vzz_1e21_V_per_m2": -5.25, "asymmetry": 0.01, "isotope": "137Ba", "quadrupole_coupling_size_MHz": 29.9, "highest_NQR_line_MHz": 15.0}, "Sr": {"Vzz_1e21_V_per_m2": 9.24, "asymmetry": 0.0, "isotope": "87Sr", "quadrupole_coupling_size_MHz": 68.2, "highest_NQR_line_MHz": 11.4}, "Np": {"Vzz_1e21_V_per_m2": null}, "N1": {"Vzz_1e21_V_per_m2": 0.44, "asymmetry": 0.07, "Vzz_axis": "along c", "isotope": "14N", "quadrupole_coupling_size_MHz": 0.22, "highest_NQR_line_MHz": 0.169}, "N2": {"Vzz_1e21_V_per_m2": 1.53, "asymmetry": 0.02, "Vzz_axis": "along c", "isotope": "14N", "quadrupole_coupling_size_MHz": 0.757, "highest_NQR_line_MHz": 0.572}, "N3": {"Vzz_1e21_V_per_m2": -0.99, "asymmetry": 0.11, "isotope": "14N", "quadrupole_coupling_size_MHz": 0.487, "highest_NQR_line_MHz": 0.379}, "N4": {"Vzz_1e21_V_per_m2": -1.41, "asymmetry": 0.24, "Vzz_axis": "at 80° to its shortest bond (to Np)", "isotope": "14N", "quadrupole_coupling_size_MHz": 0.696, "highest_NQR_line_MHz": 0.564}}}, "structure": {"cell": {"a": 6.98, "c": 18.826}, "sites": [["Ba", "3a", 0, 0, 0], ["Ba", "3a", 0, 0, 0.3812], ["Sr", "3a", 0, 0, 0.5976], ["Np", "9b", 0.1666, 0.8334, 0.8333], ["N", "3a", 0, 0, 0.2241], ["N", "3a", 0, 0, 0.7754], ["N", "9b", 0.1413, 0.8587, 0.1129], ["N", "9b", 0.1928, 0.8072, 0.5551]], "relaxed_in": "r²SCAN", "starting_structure": "a calculated one from the Alexandria database"}, "ground_state": {"method": "r²SCAN", "program": "dft", "energy_above_hull_meV_per_atom": 79, "magnetic_order": "ferrimagnetic", "kind_of_order_is_decided_in_this_method": false}, "notes_on_the_results": {"notes": ["In 10²¹ V/m², Vzz comes out as −71.7 (asymmetry 0.96) at Np. That isn't given as a value, since the f shell may be partly filled, and this calculation can't be relied on for which of its orbitals are filled.", "By Löwdin's projections, N2's p orbital along the axis of Vzz holds 1.29 electrons, and the two across it 1.30 each on average; N3's p orbital along the axis of Vzz holds 1.35 electrons, and the two across it 1.28 each on average; N4's p orbital along the axis of Vzz holds 1.36 electrons, and the two across it 1.28 each on average. These counts move charge from anions to cations, so they compare only between sites with like neighbours, and to about 0.03 electron. In our tests an imbalance of under 0.2 electron followed the gradient poorly.", "The gradients are those of the magnetic state, whose order, uneven filling of the orbitals or slight distortion can give a site a gradient or an asymmetry that the structure's symmetry forbids. Where it makes a site's atoms differ, the largest is given. Vzz runs from −0.99 to −0.88 at N3 and from −1.41 to −1.31 at N4. An NQR line leaves out the hyperfine field of that order, which would split it.", "Where the asymmetry is near 1, Vzz's sign and axis say little.", "The remaining notes are on the crystal's structure and ground state.", "The magnetic order is undecided, since the lowest states are too close to rank with confidence."]}, "run_times": {"this_property": ["r²SCAN single point with electric field gradients (14 atoms, 162 k-points, spin-polarised): 74 s on 16 vCPUs (Intel Xeon).", "r²SCAN single point (14 atoms, 162 k-points, spin-polarised): 1.8 min on 16 vCPUs (Intel Xeon).", "Together these used 48 vCPU-minutes."]}}